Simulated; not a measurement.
{"formula": "Ni5Cu", "space_group": "Amm2", "property": "relaxed structure and formation energy", "method": {"name": "r²SCAN", "program": "dft", "known_error": "On magnetic metals in our tests, it missed measured formation enthalpies by 0.08 eV per atom and volumes by 2% on average. Its competing phases and elements may have used any of our builds. Put on one zero, their energies agreed within 0.13 meV per atom in nine of ten, but about one magnetic run in fifty ended in another state."}, "notes": ["A learned potential took the relaxation's first steps, and DFT finished it. No distortion of lower symmetry was looked for, except any that an order of spins or orbitals brings, so the crystal may be unstable against one.", "The hull is built from a list of measured and predicted phases of these elements, in the same method. Most of those were relaxed by a learned potential and then loosely by DFT, which in a few left the potential's cell as it was.", "In our tests the cohesive energies of 22 transition metals missed by 0.4 eV per atom on average, and a compound carries its elements' errors in proportion.", "The states at the Fermi level are averaged over about 0.1 eV.", "A label such as Ni1 counts that element's sites, in the structure's order.", "The formation energy is relative to ferromagnetic fcc Ni and fcc Cu.", "r²SCAN can give a metal moments that are too large, or that the real one lacks, and can choose the wrong order."], "structure": {"cell": {"a": 4.06, "b": 2.463, "c": 12.816}, "sites": [["Ni", "2a", 0, 0, 0], ["Ni", "2a", 0, 0, 0.3316], ["Ni", "2a", 0, 0, 0.6646], ["Ni", "2b", 0.5, 0, 0.1125], ["Ni", "2b", 0.5, 0, 0.7748], ["Cu", "2b", 0.5, 0, 0.4432]], "relaxed_in": "r²SCAN", "before_relaxation": {"source": "a calculated one from the Alexandria database", "space_group": "Amm2", "cell": {"a": 4.105, "b": 2.487, "c": 12.975}, "sites": [["Ni", "2a", 0, 0, 0], ["Ni", "2a", 0, 0, 0.3313], ["Ni", "2a", 0, 0, 0.6652], ["Ni", "2b", 0.5, 0, 0.1117], ["Ni", "2b", 0.5, 0, 0.7755], ["Cu", "2b", 0.5, 0, 0.4433]]}}, "values": {"formation_energy_eV_per_atom": 0.062, "energy_above_hull_meV_per_atom": 62, "cohesive_energy_eV_per_atom": 4.46, "band_gap_eV": 0.0, "states_at_fermi_level_per_eV_per_atom": 1.26, "unenhanced_sommerfeld_coefficient_mJ_per_K2_per_mol_of_atoms": 2.96, "density_g_per_cm3": 9.25, "volume_Å3_per_atom": 10.68, "magnetic_order": "ferromagnetic", "kind_of_order_is_decided_in_this_method": true, "net_moment_μB_per_formula_unit": 3.4, "dimensions_of_bonding": 3, "is_polar": true, "nearest_neighbours_Å": {"Ni–Ni": 2.42, "Cu–Cu": 2.46}, "neighbours": {"Ni1": "8 Ni at 2.44 to 2.49 Å and 4 Cu at 2.48 Å [anticuboctahedron]", "Ni2": "10 Ni (2 at 2.46, 2 at 2.47 and 6 at 2.48 Å) and 2 Cu at 2.48 Å [anticuboctahedron]", "Ni3": "12 Ni (2 at 2.44, 2 at 2.46 and 8 at 2.47 Å) [anticuboctahedron]", "Ni4": "10 Ni at 2.42 to 2.49 Å and 2 Cu at 2.49 Å [anticuboctahedron]", "Ni5": "10 Ni at 2.42 to 2.48 Å and 2 Cu at 2.49 Å [anticuboctahedron]", "Cu": "2 Cu at 2.46 Å and 10 Ni (6 at 2.48 and 4 at 2.49 Å) [anticuboctahedron]"}, "lowest_mixture_of_other_formulas": [{"formula": "Ni", "share_of_atoms": 0.833}, {"formula": "Cu", "share_of_atoms": 0.167}], "energy_above_that_mixture_meV_per_atom": 62}, "notes_on_the_results": {"notes": ["Another structure of this formula, one from Alexandria in space group P4/mmm, lies 38 meV per atom below the crystal. That structure has a formation energy of 0.024 eV per atom and 10.7 Å³ per atom, and is listed with 6 atoms in its primitive cell. On its own mesh of k-points, that structure's gap is zero in r²SCAN."]}, "run_times": {"relaxation_and_ground_state": ["The learned potential PET-OMat, first guess at the structure, which DFT may not use (6 atoms): 8 s on 4 vCPUs (Intel Xeon).", "r²SCAN single point, 27 runs: from 9 s (6 atoms, 480 k-points, light settings) to 2.5 min (6 atoms, 1,280 k-points, spin-polarised) on 4 vCPUs, summing to 24 min.", "r²SCAN single point, 12 runs (12 atoms, spin-polarised): from 33 s to 1.7 min (both of those: 240 k-points, light settings) on 16 vCPUs (Intel Xeon), summing to 11 min.", "r²SCAN relaxation, 5 runs (spin-polarised): from 23 s (6 atoms, 540 k-points, 2 steps) to 60 s (6 atoms, 1,280 k-points, 5 steps) on 16 vCPUs (Intel Xeon), summing to 3.4 min.", "r²SCAN single point, 4 runs (12 atoms, 240 k-points, spin-polarised, light settings): 82 s to 5.4 min each on 16 vCPUs (Intel Xeon), summing to 15 min.", "r²SCAN single point with band energies (6 atoms, 1,280 k-points, bands at 561 k-points, spin-polarised): 95 s on 16 vCPUs (Intel Xeon).", "Together these used 9.9 vCPU-hours."]}}